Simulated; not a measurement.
{"formula": "Pb2ZrTiO6", "space_group": "R3m", "property": "point defect", "of": {"defect": "Hf on Pb's site", "site": ["Pb", "3a", 0, 0, 0]}, "method": {"name": "HSE06 supercell at one k-point, with the atoms relaxed from where r²SCAN left them after a search in PBEsol, and corrected for its size", "program": "VASP 6.6.1, with our DFT code for the band gap and the permittivities, and pydefect 0.10.1 for the correction", "known_error": "Twelve levels of V to Ni in five semiconductors, none an oxide or halide, lay 0.2 eV too near the valence band on average and up to 0.75; those tests had no relaxation in the hybrid and no 4d or 5d guest. This method failed a later check on impurities of many sorts, though it would have passed without the cases in Ge. It missed 11 of 52 measured levels, and we allowed at most a fifth. With each missed one put at a band edge, it was off by 17% of the gap on average, and a guess of mid-gap by 24%. That leaves out 54 more, which it hadn't settled or hadn't been run for. Of the 33 in hosts other than Ge it missed 2, and was off by 9%, against that guess's 24%."}, "notes": ["Each charge's spin was chosen at a k-point that splits degenerate levels, and in PBEsol unless another came close there, so a higher one may be the true one. Only the nearest neighbours are listed, so longer bonds may be left out. An element's sites are numbered in the order in which the structure lists them.", "Spin–orbit coupling is left out, though it is strong in the 5d shell of Hf, so any level or spin that involves that shell is less sure.", "The remaining notes are on the crystal's structure and ground state.", "In a wide-gap oxide of Ti, V, Nb, Ta, Mo or W, the gap in r²SCAN is typically 0 to 15% below the measured edge of absorption, by our tests."], "caution": "Some of these results are doubtful; see the notes after them.", "values": {"stable_charges": null, "transition_levels": null}, "structure": {"cell": {"a": 5.735, "c": 14.245}, "sites": [["Pb", "3a", 0, 0, 0], ["Pb", "3a", 0, 0, 0.4975], ["Zr", "3a", 0, 0, 0.7296], ["Ti", "3a", 0, 0, 0.2297], ["O", "9b", 0.1667, 0.8333, 0.2936], ["O", "9b", 0.1768, 0.8232, 0.7987]], "relaxed_in": "r²SCAN", "starting_structure": "a calculated one from the Materials Project"}, "ground_state": {"method": "r²SCAN", "program": "our DFT code", "energy_above_hull_meV_per_atom": 31, "magnetic_order": "none"}, "notes_on_the_results": {"notes": ["Charges from +2 to 0 were calculated, in a supercell of 60 atoms whose images lie 10.0 Å apart. There, at one mean-value k-point, away from Γ, VASP relaxed 21 defect structures with PBEsol, and then, with r²SCAN, the best at each charge that the defect held. A relaxation stops, often at its first step in the second functional, once it is predicted to gain under 4 meV more in the first or 8 meV in the second, and that gain is counted. One that runs out of steps may have up to 50 meV left. The size correction (after Kumagai and Oba) uses a static permittivity of 30 to 171 by axis. Each of two sites of Pb had its own search through the charges. The numbers here are for the site Pb1, on which the defect costs least in PBEsol at a charge of +2.", "The defect's levels aren't settled, since at a charge of 0 the whole cell rearranged. Started from the same rearrangement, the perfect supercell gains nothing that matters in PBEsol, so the rearrangement is the defect's own, and reaches too far for this cell. The study goes on without counting those runs of the defect, so none of the numbers below is settled. That leaves no calculated state at a charge of 0, though one there may be stable. It may lie far lower, so any formation energy below may be far too high, and any charge beyond those that were calculated is a guess.", "VASP then relaxed the perfect cell and two of the defect's structures in HSE06, on the same lattice. The perfect cell's atoms moved by up to 0.03 Å, which gained 0.04 eV, and the defect's structures were given the same moves beforehand. The valence-band top is the perfect cell's highest level, moved by r²SCAN's step from its k-point to the true top. The gap of 3.90 eV is HSE06's by our DFT code on r²SCAN's structure, plus the 0.02 eV by which relaxing widened it at the cell's k-point. These values leave out spin–orbit coupling, which narrows the ground state's gap by 0.04 eV.", "As the Fermi level rises through the gap, the defect's charge goes from +2 to +1, then 0. (+2/+1) lies 3.03 eV above the valence-band top and 0.87 eV below the conduction-band bottom. (+1/0) isn't settled: at a charge of 0, a state that holds its electron may be missing. It isn't known whether the defect can turn negative.", "Counting from the valence-band top, the study from r²SCAN's energies, in HSE06's gap of 3.88 eV on r²SCAN's structure, has (+2/+1) at 3.18 eV; (+1/0) not settled. That study's energy at a charge of +1 isn't plain r²SCAN's, whose self-interaction tends to spread a carrier. The trapped electron's energy is taken from its orbital, as calculated in the same structure without that carrier.", "At a charge of +2, it has 6 O at 1.97 to 2.25 Å, where Pb had 9 O at 2.41 to 2.93 Å (of which 3 O are now 3.49 to 3.69 Å away), and lies 0.7 Å off the site. At a charge of +1, with one unpaired electron and 92% of the atoms' spin on one Ti, it has 6 O at 1.97 to 2.26 Å, where Pb had 9 O at 2.41 to 2.93 Å (of which 3 O are now 3.54 to 3.69 Å away), and lies 0.7 Å off the site.", "The defect's own relaxation in HSE06 gained 0.07 eV at +2 and 0.05 eV at +1. With self-interaction taken out, the study in r²SCAN traps an electron 0.70 eV from the conduction-band bottom, at a charge of +1. Methods can differ by half an eV or more on such a carrier, even on one structure.", "At a charge of +1 the defect can capture a hole from the valence-band top, which frees 3.03 eV. Its luminescence isn't settled, since its levels aren't, so these numbers are only for information. The atoms then move, by 3.4 amu^½ Å in mass-weighted distance, and give 0.97 eV to phonons, so the emission peaks at 2.06 eV. Of that relaxation, 0.32 eV is the correction for the cell's size, mostly for the ions' polarisation beyond it. The motion and its forces are only those within the cell. By the forces that set off that motion, the phonons' mean energy is 75 meV, and so the Huang–Rhys factor is 13. That makes the band 0.64 eV wide at half its height in the cold, and 0.67 eV at 300 K. The two states' parabolas cross 1.1 eV up, which is the classical barrier to capture without light. Any error in HSE06's gap passes into these energies.", "At a charge of 0 at least one starting structure didn't settle, or rearranged the whole cell, and is left out. Where Hf has a partly filled d or f shell, its levels are less sure, since its starting structures and spins come from semilocal functionals, and a hybrid too can misplace such a shell.", "The levels on the other site are only for information, and are from r²SCAN's energies, counted from HSE06's valence-band top. On Pb2 it costs 0.07 eV more in mid-gap, and has (+2/+1) at 3.19 eV; (+1/0) not settled. So a lower state on another site may have been missed.", "No functional gave this defect settled charges or levels, so there are none to compare.", "The remaining notes are on the crystal's structure and ground state.", "Another structure of this formula, one from the Materials Project in space group P4mm, lies 10 meV per atom below the crystal."]}, "run_times": {"this_property": ["Our DFT code, r²SCAN single point (10 atoms, 4×4×4 k-mesh): 6 s on 4 vCPUs (AMD EPYC).", "Our DFT code, HSE06 single point with band energies (10 atoms, 50 k-points, bands at 3 k-points): 34 s on 16 vCPUs (AMD EPYC).", "Our DFT code, r²SCAN single point with band energies (10 atoms, 5×5×5 k-mesh, bands at 4 k-points): 7 s on 4 vCPUs (AMD EPYC).", "Our DFT code, r²SCAN DFPT Γ-point phonons, permittivity and Born charges with their ground state (10 atoms, 4×4×4 k-mesh, further k-points of its own for the field's response): 17 s on 16 vCPUs (AMD EPYC).", "Our DFT code, r²SCAN DFPT Γ-point phonons with their ground state (10 atoms, 320 k-points): 36 s on 16 vCPUs (AMD EPYC).", "pydefect, finite-size charge corrections, 37 runs: 2 to 6 s each on 4 vCPUs, summing to 2.0 min.", "Its runs, timed or not, include those on the perfect crystal, and the semilocal search for the defect's structures."]}}